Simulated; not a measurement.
{"formula": "CaPt3P", "space_group": "P4/nmm", "property": "surface energy and work function", "of": {"face": "(2 0 1)", "termination": "P, with Pt at 0.33 Å beneath it as cut"}, "method": {"name": "r²SCAN on a slab", "program": "our DFT code", "known_error": "In our r²SCAN tests, work functions were 0.2 eV too low on average and up to 0.7 (37 faces of 16 crystals), and five elements' mean surface energies within 21% of measurement; compounds' are untested."}, "notes": ["The surface stress is rough: in our test on one face of a metal, it went from 0.8 to 1.9 N/m with the mesh and the thickness.", "The cut breaks 17.2 Ca–Pt (2.94 to 3.38 Å), 11.5 Pt–Pt (2.82 to 2.85 Å), 5.7 Ca–P (3.20 Å) and 5.7 Pt–P (2.37 Å) bonds per nm², for the two new faces together.", "The slab is bare and stoichiometric. A learned potential (PET-OMat) chose its cut and starting positions, from which r²SCAN relaxed it. A reconstruction may have been missed, and no other thickness was tried.", "The values leave out spin–orbit coupling."], "structure": {"origin_choice": 2, "cell": {"a": 5.693, "c": 5.431}, "sites": [["Ca", "2a", 0.75, 0.25, 0], ["Pt", "2c", 0.25, 0.25, 0.1369], ["Pt", "4e", 0, 0, 0.5], ["P", "2c", 0.25, 0.25, 0.7317]], "relaxed_in": "r²SCAN", "starting_structure": "a calculated one from the Materials Cloud three-dimensional crystals database, as copied in the data set Massive Atomic Diversity", "slab": {"atoms": 50, "thickness_A": 12.6, "surface_cell": {"a": 5.69, "b": 12.26, "gamma": 90.0}}}, "values": {"surface_energy_J_per_m2": 1.01, "work_function_eV": 4.53, "tensile_surface_stress_averaged_over_directions_N_per_m": 1.6, "outer_atoms_move_out_from_slab_middle_A": {"P": -0.05}}, "ground_state": {"method": "r²SCAN", "program": "our DFT code", "energy_above_hull_meV_per_atom": 0, "magnetic_order": "none"}, "notes_on_the_results": {"notes": ["The remaining notes are on the crystal's structure and ground state.", "An estimate puts this formula's other structure higher. It rests on a stored DFT result in VASP's r²SCAN, shifted by a fit to the scale of our DFT code's r²SCAN. Only the shift depends on a structure that a learned potential relaxed."]}, "run_times": {"this_property": ["The learned potential PET-OMat, first guess at the structure, which DFT may not use (10 atoms): 8 s on 4 vCPUs (Intel Xeon).", "The learned potential PET-OMat, screening and relaxations of candidate slabs, 3 runs (at most 112 atoms): from 58 s (1 face) to 3.3 min (13 faces) on 16 vCPUs, summing to 5.3 min.", "Our DFT code, r²SCAN relaxation in a fixed cell, 3 runs (cell with vacuum): from 33 s (30 atoms, 49 k-points, 5 steps) to 4.1 min (60 atoms, 28 k-points, 7 steps) on 16 vCPUs (AMD EPYC), summing to 7.0 min.", "Our DFT code, r²SCAN single point, 6 runs: from 16 s (10 atoms, 1,200 k-points) to 2.9 min (60 atoms, 50 k-points, cell with vacuum) on 16 vCPUs (AMD EPYC), summing to 6.5 min.", "Together these used 5.0 vCPU-hours.", "These runs were for 3 cuts of its faces together."]}}